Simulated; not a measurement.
{"formula": "Ca6Zn5Si", "space_group": "Cmmm", "property": "optical response and colour of a metal", "method": {"name": "r²SCAN", "program": "dft", "known_error": "In our tests on 21 metals, its reflectance near 633 nm missed the measured one by 4 percentage points in the median, but by 19 to 28 in copper, TiN and AuAl₂, and in an earlier test by 38 in VN."}, "notes": ["The spectrum is that of independent particles, without local fields or spin–orbit coupling. The free electrons' damping isn't calculated, but taken as 0.1 eV. The transitions between bands are smeared by 0.1 eV, and their lifetimes, which would smooth peaks and dips, are left out.", "A reflectance is a flat surface's at normal incidence, and the colour is that of its mirror reflection in daylight. They and ε are means over polarisations. The film is free-standing and has that mean ε, and the sunlight is AM1.5G. The sphere is far smaller than the wavelength, and a value for a range is a mean over photon energy.", "The lowest plasmon is taken as the first energy at which ε₁ rises through zero with an ε₂ under 2, or under 5 if that zero is sharp. The strongest peak of energy loss can lie far higher. Over 8 eV ε₁ often grazes zero, so the plasmon can be many eV wide, and another zero could have counted. Its energy hasn't been tested against measurement."], "values": {"unscreened_plasma_energy_of_free_electrons_eV": 4.24, "least_unscreened_plasma_energy_over_polarisations_eV": 3.75, "polarisation_of_plasmon_and_onset": "along a", "lowest_plasmon_eV": 11.92, "interband_onset_eV": null, "reflectance_percent": {"450 nm": 54, "550 nm": 55, "633 nm": 58, "650 nm": 60}, "permittivity_at_633_nm": {"ε1": -6.0, "ε2": 9.8}, "interband_ε2": {"0.5 eV": 83, "0.75 eV": 33, "1 eV": 23, "1.25 eV": 16, "1.5 eV": 11, "2 eV": 9.6, "3 eV": 6.2, "5 eV": 4.2}, "plasmonic_quality_−ε1/ε2_at_633_nm": 0.61, "colour_CIELAB": {"L*": 79, "a*": 0, "b*": 1, "C*": 1}, "sunlight_absorbed_by_an_opaque_piece_percent": 33, "daylight_through_a_10_nm_film_percent": 38, "width_of_hyperbolic_range_eV": 0.0, "absorption_of_a_small_sphere_in_water_um2_per_um3": {"400 to 700 nm": 31, "700 to 1350 nm": 6.3}, "mean_interband_ε2_from_800_to_2500_nm": 27}, "structure": {"cell": {"a": 5.133, "b": 15.469, "c": 7.273}, "sites": [["Ca", "4k", 0, 0, 0.2548], ["Ca", "8n", 0, 0.3359, 0.2503], ["Zn", "2b", 0.5, 0, 0], ["Zn", "4i", 0, 0.168, 0], ["Zn", "4j", 0, 0.1732, 0.5], ["Si", "2c", 0.5, 0, 0.5]], "relaxed_in": "r²SCAN", "starting_structure": "a calculated one from the Alexandria database"}, "ground_state": {"method": "r²SCAN", "program": "dft", "energy_above_hull_meV_per_atom": 67, "magnetic_order": "none"}, "notes_on_the_results": {"notes": ["The free electrons' plasma energy is 4.24 eV (4.6 along a, 4.4 along b and 3.8 along c). The plasmon is given for light polarised along a, where the crystal conducts best. With the transitions between bands, the lowest plasmon lies at 11.92 eV, where that polarisation's ε₁ rises through zero and ε₂, with the free electrons' part, is 0.23.", "Up to 8 eV, the mean ε₂ of the transitions between bands has a local peak of 2.5 at 7.6 eV. For light polarised along a, the ε₂ of the transitions between bands is already over 1 at 0.3 eV, the lowest energy that is looked at, so no onset is given. A clear window, in which it stays under 1 just above the plasmon, is looked for only where the plasmon lies under 5 eV.", "At 633 nm, depending on the polarisation, it reflects 58% along a, 54% along b and 61% along c, a contrast of 6 points by the unrounded values.", "The absorption of a small sphere of it in water has no strong, clear peak between 0.5 and 5 eV, but rises to 117 μm² per μm³ by 5 eV. The sphere's plasmon needs ε₁ near −3.5 and a small ε₂."]}, "run_times": {"this_property": ["r²SCAN single point with independent-particle optics (12 atoms, 192 k-points, 96-point k-mesh for the optics, 174 bands, k·p interpolation between the k-points): 1.7 min on 4 vCPUs (AMD EPYC)."]}}